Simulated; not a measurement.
{"formula": "Ca2Ag2BiSb", "space_group": "Pm", "property": "plasma frequency and Fermi velocity", "method": {"name": "r²SCAN+rVV10", "program": "The DFT code and BoltzTraP2 26.3.1", "known_error": "In our tests on 28 metals, its plasma frequencies missed the measured ones by 13% in the median and were mostly too high, most of all in the magnets Fe and FeSn, at 1.7 and 2.6 times the measured."}, "caution": "Some of these results are doubtful; see the notes after them.", "structure": {"cell": {"a": 11.813, "b": 4.823, "c": 11.813, "beta": 109.46}, "sites": [["Ca", "1a", 0, 0, 0], ["Ca", "1a", 0.2461, 0, 0.7433], ["Ca", "1a", 0.4956, 0, 0.4958], ["Ca", "1a", 0.7438, 0, 0.2469], ["Ca", "1b", 0.1212, 0.5, 0.3713], ["Ca", "1b", 0.3733, 0.5, 0.1211], ["Ca", "1b", 0.6187, 0.5, 0.8687], ["Ca", "1b", 0.8722, 0.5, 0.6248], ["Ag", "1a", 0.0015, 0, 0.7524], ["Ag", "1a", 0.2491, 0, 0.4944], ["Ag", "1a", 0.4952, 0, 0.2498], ["Ag", "1a", 0.7467, 0, 0.9963], ["Ag", "1b", 0.1273, 0.5, 0.1229], ["Ag", "1b", 0.3659, 0.5, 0.8663], ["Ag", "1b", 0.6173, 0.5, 0.6166], ["Ag", "1b", 0.8667, 0.5, 0.3727], ["Bi", "1a", 0.4951, 0, 0.9955], ["Bi", "1a", 0.7463, 0, 0.7459], ["Bi", "1a", 0.9963, 0, 0.4974], ["Bi", "1b", 0.8723, 0.5, 0.1222], ["Sb", "1a", 0.2475, 0, 0.2468], ["Sb", "1b", 0.1222, 0.5, 0.8729], ["Sb", "1b", 0.3704, 0.5, 0.6196], ["Sb", "1b", 0.62, 0.5, 0.3712]], "relaxed_in": "r²SCAN+rVV10", "starting_structure": "a calculated one from the Open Quantum Materials Database"}, "values": {"plasma_frequency_eV": null, "rms_fermi_velocity_1e5_m_per_s": null, "resistivity_times_mean_free_path_1e-16_ohm_m2": null}, "ground_state": {"method": "r²SCAN+rVV10", "program": "dft", "energy_above_hull_meV_per_atom": 51, "magnetic_order": "none"}, "notes_on_the_results": {"notes": ["The sums over the Fermi surface are at 300 K, without spin–orbit coupling. The plasma frequency is Drude's, unscreened. All electrons are taken to have one mean free path λ, which isn't calculated. Correlations that make electrons heavier are left out. The figures below failed a check, so they are only a guide, and aren't given as values.", "The plasma frequency is 0.11 eV in all directions. The root-mean-square velocity is 4.91 × 10⁵ m/s. On their own k-mesh, these sums have 0.001 states per eV and atom at the Fermi level.", "The resistivity times λ is 27000 × 10⁻¹⁶ Ω m² along b, 28000 at 8° from [10−1] and 29000 at 8° from [101], with a harmonic mean of 28000. A product of over 999 isn't given as a value, since it is only rough, and the k-mesh's noise can make it far too low.", "With under 0.02 states per eV and atom at the Fermi level the sums are unsure, since the k-meshes may miss or misjudge such small pockets of carriers. The valence and conduction bands overlap by next to nothing, if at all, so the number of carriers depends strongly on the temperature.", "These figures aren't quite converged: between the two densest k-meshes that were used, the lowest, the middle and the highest plasma frequency differ by 0.00, 0.00 and 0.01 eV, and their root mean square by 4%.", "A plasma frequency under 0.2 eV may be mostly the k-mesh's noise.", "These figures fail our check of the slopes at some points, where the interpolated ones are about 14% too steep.", "The remaining notes are on the crystal's structure and ground state.", "The ground state's bands, in r²SCAN+rVV10, touch or overlap only slightly, and that functional can close a real gap.", "Spin–orbit coupling takes the ground state's density of states at the Fermi level from 0.00 to 0.02 per eV per atom."]}, "run_times": {"this_property": ["r²SCAN+rVV10 single point with band energies, 38 runs (24 atoms, 72 k-points): from 45 s (bands at 39 k-points) to 5.4 min (bands at 811 k-points) on 16 vCPUs (AMD EPYC), summing to 2.6 h.", "BoltzTraP2, band interpolation and Boltzmann transport, 5 runs (24 atoms, 5 bands): from 2 s (39 irreducible k-points) to 21 s (1,932 irreducible k-points) on 4 vCPUs (AMD EPYC), summing to 32 s.", "BoltzTraP2, band interpolation and Boltzmann transport, 2 runs (24 atoms, 5 bands): 53 s (5,068 irreducible k-points) and 9.8 min (14,600 irreducible k-points) on 32 vCPUs.", "Together these used 47 vCPU-hours."]}}